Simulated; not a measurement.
{"formula": "VRuRhZn", "space_group": "F-43m", "property": "Mössbauer parameters", "of": {"nucleus": "99Ru"}, "method": {"name": "r²SCAN", "program": "dft", "known_error": "In our tests its isomer shifts missed 11 measured ones by 0.06 mm/s on average, of a range of 1.9."}, "notes": ["The parameters are for atoms at rest. Velocities are for the γ ray of 89.4 keV.", "The isomer shift is against Ru metal, from the density at the nucleus by a straight line that is fitted to the measured shifts of 11 sites. Four of those are complex ions, which we calculated in salts of our own choice."], "structure": {"cell": {"a": 5.961}, "sites": [["V", "4a", 0, 0, 0], ["Ru", "4c", 0.25, 0.25, 0.25], ["Rh", "4d", 0.75, 0.75, 0.75], ["Zn", "4b", 0.5, 0.5, 0.5]], "relaxed_in": "r²SCAN", "starting_structure": "a calculated one from the Alexandria database"}, "values": {"sites": {"Ru": {"isomer_shift_mm_per_s": -0.27, "quadrupole_coupling_mm_per_s": 0}}}, "ground_state": {"method": "r²SCAN", "program": "dft", "energy_above_hull_meV_per_atom": 19, "magnetic_order": "none"}, "notes_on_the_results": {"notes": ["By Löwdin's projections, Ru's d orbitals hold 7.58 electrons. These counts move charge from anions to cations, so they compare only between sites with like neighbours, and to about 0.03 electron.", "The remaining notes are on the crystal's structure and ground state.", "The crystal lies 19 meV per atom above another structure of this formula, one from our own calculations in space group P4/nmm."]}, "run_times": {"this_property": ["r²SCAN single point with electric field gradients, 2 runs (4 atoms): 20 s (19×19×19 k-mesh) and 37 s (27×27×27 k-mesh) on 4 vCPUs (AMD EPYC).", "r²SCAN single point (4 atoms, 16×16×16 k-mesh): 18 s on 4 vCPUs (AMD EPYC).", "Together these used 5.0 vCPU-minutes."]}}